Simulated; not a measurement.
{"layers_of": "Me-amd", "formula": "C4H9N2", "series": "Only the coverage changes.", "abbreviations": {"Me-amd": "N,N'-dimethylacetamidinate, C4H9N2"}, "face": "θ-CuAl₂(101)", "about": "Part of a network of reactions for the thermal atomic layer deposition of CuAl2 on itself. The slab was cut from the crystal at rev-vdW-DF2's lattice (a = 6.044, c = 4.870 Å), and is 6.3 Å thick, with its lowest 42% of atoms held and Al and Cu outermost. In rev-vdW-DF2 its surface energy is 20% above that of the lowest face that was tried, (001), at chemical potentials midway between those of the film's equilibria with its two neighbouring solids. In rev-vdW-DF2's tests of this slab with Cl, CO and an adatom, a finer k-mesh than the energies' moved an energy of adsorption by up to 0.03 eV (2.5%), a wider cell (where the site was the same) by 0.01 eV (1.1%), and more held layers by 0.11 eV (10.4%), where the percentages are of those energies' mean size. By rev-vdW-DF2's static energies this ending would take up more Al even at the film's Al-poor limit, so a lone fragment here binds to a face that would probably be partly covered. The film is taken to be this form of the crystal, though it may grow in another, or be amorphous.", "method": "Plane-wave PAW DFT in our DFT code. rev-vdW-DF2 made the structures and vibrations, from starts that learned potentials proposed, and r²SCAN+rVV10, optB88-vdW and RPBE are single points on those structures. optB88-vdW is close kin to rev-vdW-DF2, so their agreement shows little. RPBE has no dispersion, so it binds large fragments too weakly, to the slab and to each other. A star marks what is adsorbed. Energies are electronic, with no zero-point energy unless they say so. PET-MAD ran with D3 dispersion. The slab is Al64Cu32, with its lowest 40 atoms held, in a cell of 1.88 nm² by 25 Å, with a dipole correction. Its k-mesh is 2×2 shifted for structures and 2×2 shifted for energies, which are extrapolated from a Gaussian smearing of 0.2 eV. Each energy had a search for lower electronic states. rev-vdW-DF2's also tested for a magnet, and the other methods have spin only where it found one. Each layer is the lowest that was found with every copy whole and touching the slab, and with no atom of the slab over about 1.8 Å from its site. It has to repeat with the cell, so an order that doesn't fit is missed. Copies may not come within bonding distance, of about 1.25 single bonds, except by metal, Si or B atoms, or as bare P. Nothing here tests a layer against breaking up, or against a compound of the film. The cell holds only a few copies, and some counts can't pack evenly in it. So where the binding jumps, and by how much, depends on the cell as well as on the ligand. ", "known_errors": ["Against 9 binding energies of H, O and small molecules on Ru, Rh and Ir, derived from measurements, the mean absolute error was 0.33 eV (29% of the mean size) in rev-vdW-DF2, 0.49 (43%) in r²SCAN+rVV10, 0.33 (29%) in optB88-vdW and 0.29 (25%) in RPBE. In rev-vdW-DF2, all of them were too strong. RPBE's error is mostly that of NH₃ and two alkanes, which it binds too weakly or not at all. In rev-vdW-DF2, 7 differences between them of over 0.2 eV (0.61 on average) were 25% off, and 100% had the right sign. So rev-vdW-DF2 missed our pass mark (0.2 eV and 25%, with differences under 50% off and 85% right in sign). Trends between faces are barely tested. No measured case had a halogen, a precursor or a large ligand, or was on Mo or a compound.", "Against the 7 densest layers seen in vacuum on Ru and Rh, the mean absolute error was 0.10 of a layer (17% of the mean size) in rev-vdW-DF2, 0.14 (23%) in r²SCAN+rVV10, 0.10 (17%) in optB88-vdW and 0.08 (14%) in RPBE. Ours end where one more molecule binds by under 30 kT, partly at assumed temperatures, and Cl's and Br's were 56% and 31% too dense in rev-vdW-DF2, though slow sticking may limit the measured ones. Against 2 measured falls of binding with coverage on Ru, the mean absolute error was 0.18 eV (41% of the mean size) in rev-vdW-DF2, 0.15 (34%) in r²SCAN+rVV10, 0.18 (40%) in optB88-vdW and 0.07 (16%) in RPBE. So rev-vdW-DF2 met our pass mark (20% in the layers, and 0.2 eV and 50% in the falls). No measured case was of a large ligand, or on Mo or a compound.", "For 42 random fragments and faces, a search twice as long from another seed differed by 0.010 eV a copy on average over 216 counts (4% of their mean change with coverage), and 0.24 at worst, where no atom of the slab had moved by over 0.8 Å. Where one had, it was 0.037 eV a copy on average over 69 counts (11% of their mean change with coverage), and 0.23 at worst.", "In 54 random cases with no spin in the narrower cells, VASP's r²SCAN+rVV10 gave the changes in a copy's mean energy with coverage within 0.011 eV of this program's on average (2.4% of their mean size), and 0.05 eV at worst."], "search": "At each count the learned potential PET-MAD began 48 to 96 relaxations, of ordered and random arrangements and of changes to the lowest. Another learned potential also ranked the lowest, with short anneals. DFT relaxed up to 5 of each count, and a lower one may exist.", "reaction": "4 CH4(g) + 2 NH3(g) → Me-amd* + 6.5 H2(g)", "how_to_read": "A further copy's energy is the mean for those added since the row before. Structures have z from the clean slab's highest atom, and leave out H. Distances between copies leave out H.", "clean_face_in_rev-vdW-DF2": {"sides_Å": [[14.37, 0.0], [-5.98, 13.06]], "repeats_of_its_smallest_cell": 8, "work_function_eV": 4.58, "highest_atoms_Å": "Cu 2.75 9.89 -2.20; Cu 7.83 6.63 -2.20; Cu -1.90 8.26 -2.20; Cu 3.19 4.99 -2.20; Cu 8.27 1.73 -2.20; Cu -1.45 3.36 -2.20; Cu 3.63 0.10 -2.20; Cu 7.39 11.52 -2.20; Al 0.19 9.69 -1.84; Al 5.28 6.42 -1.84; Al 9.92 8.06 -1.84; Al 0.64 4.79 -1.84; Al 5.72 1.52 -1.84; Al 10.36 3.16 -1.84; Al -4.89 12.96 -1.84; Al 4.83 11.32 -1.84; Al 4.44 8.74 -0.70; Al 9.52 5.48 -0.70; Al -0.21 7.11 -0.70; Al 4.88 3.85 -0.70; Al 9.97 0.58 -0.70; Al 0.24 2.21 -0.70; Al -0.65 12.01 -0.70; Al 9.07 10.38 -0.70; Cu 1.90 8.51 -0.32; Cu 6.99 5.24 -0.32; Cu -2.74 6.88 -0.32; Cu 2.35 3.61 -0.32; Cu 7.43 0.34 -0.32; Cu 12.07 1.98 -0.32; Cu -3.19 11.78 -0.32; Cu 6.54 10.14 -0.32; Al 6.97 7.75 0.00; Al 12.05 4.49 0.00; Al 2.32 6.12 0.00; Al 7.41 2.85 0.00; Al 6.52 12.65 0.00; Al 2.78 1.22 0.00; Al 1.88 11.02 0.00; Al -2.76 9.39 0.00"}, "layers": [{"copies": 1, "per_nm²": 0.5, "each_further_copy_eV": {"rev-vdW-DF2": 2.84, "r²SCAN+rVV10": 3.35, "optB88-vdW": 2.65, "RPBE": 4.62, "range": "1.97 eV, 59% of their mean size (0.70 eV without RPBE)", "signs": "agree"}, "in_rev-vdW-DF2": {"copies_by_their_bonds": {"N to 1 Al (×2)": 1}, "bonds_to_the_slab_Å": {"N–Al": "1.92 to 1.97"}, "mean_bader_charge_e": -0.93, "work_function_eV": 3.85, "largest_move_of_a_slab_atom_Å": 0.68, "structure_Å": "C 9.04 9.24 2.33; N 8.63 10.48 1.65; C 8.14 11.47 2.39; C 8.12 11.31 3.89; N 7.69 12.60 1.83; C 7.40 13.75 2.70"}}, {"copies": 2, "per_nm²": 1.1, "each_further_copy_eV": {"rev-vdW-DF2": 2.86, "r²SCAN+rVV10": 3.4, "optB88-vdW": 2.64, "RPBE": 4.77, "range": "2.13 eV, 62% of their mean size (0.76 eV without RPBE)", "signs": "agree"}, "mean_of_all_copies_eV": {"rev-vdW-DF2": 2.85, "r²SCAN+rVV10": 3.37, "optB88-vdW": 2.65, "RPBE": 4.69}, "in_rev-vdW-DF2": {"copies_by_their_bonds": {"N to 1 Al (×2)": 2}, "bonds_to_the_slab_Å": {"N–Al": "1.93 to 1.98"}, "to_the_nearest_other_copy_Å": "3.69", "mean_bader_charge_e": -0.96, "work_function_eV": 3.31, "largest_move_of_a_slab_atom_Å": 0.77, "structure_Å": "C 9.04 9.26 2.32; N 8.66 10.50 1.65; C 8.27 11.54 2.39; C 8.39 11.51 3.89; N 7.79 12.66 1.81; C 7.60 13.84 2.66; C 10.10 -0.58 2.28; N 9.66 0.66 1.63; C 9.15 1.63 2.39; C 9.13 1.49 3.89; N 8.68 2.76 1.83; C 8.36 3.89 2.73"}}, {"copies": 3, "per_nm²": 1.6, "mean_of_all_copies_eV": {"rev-vdW-DF2": 2.89, "r²SCAN+rVV10": 3.42, "optB88-vdW": 2.68, "RPBE": 4.76}, "in_rev-vdW-DF2": {"copies_by_their_bonds": {"N to 1 Al (×2)": 3}, "bonds_to_the_slab_Å": {"N–Al": "1.94 to 1.98"}, "to_the_nearest_other_copy_Å": "3.73 to 3.74", "mean_bader_charge_e": -0.98, "work_function_eV": 2.87, "largest_move_of_a_slab_atom_Å": 0.83, "structure_Å": "C 9.53 4.37 2.34; N 9.12 5.60 1.66; C 8.73 6.64 2.39; C 8.86 6.63 3.89; N 8.22 7.75 1.81; C 8.04 8.93 2.65; C 3.74 2.25 2.72; N 4.03 1.12 1.84; C 4.55 0.00 2.39; C 4.57 -0.15 3.89; N 5.06 -0.97 1.63; C 5.54 -2.19 2.28; C 4.52 7.57 2.28; N 4.14 8.83 1.64; C 3.74 9.86 2.39; C 3.83 9.80 3.89; N 3.27 10.99 1.82; C 3.10 12.16 2.68"}}, {"copies": 4, "per_nm²": 2.1, "mean_of_all_copies_eV": {"rev-vdW-DF2": 2.9, "r²SCAN+rVV10": 3.44, "optB88-vdW": 2.67, "RPBE": 4.81}, "in_rev-vdW-DF2": {"copies_by_their_bonds": {"N to 1 Al (×2)": 4}, "bonds_to_the_slab_Å": {"N–Al": "1.94 to 1.98"}, "to_the_nearest_other_copy_Å": "3.77", "mean_bader_charge_e": -0.99, "work_function_eV": 2.54, "largest_move_of_a_slab_atom_Å": 0.75, "structure_Å": "C 9.68 4.33 2.29; N 9.25 5.57 1.64; C 8.85 6.60 2.39; C 8.99 6.57 3.89; N 8.33 7.71 1.82; C 8.16 8.89 2.67; C 3.95 2.36 2.68; N 4.13 1.18 1.82; C 4.66 0.07 2.39; C 4.82 0.05 3.89; N 5.06 -0.95 1.64; C 5.49 -2.19 2.29; C 4.59 7.59 2.29; N 4.15 8.83 1.64; C 3.75 9.86 2.39; C 3.87 9.81 3.89; N 3.25 10.97 1.82; C 3.10 12.16 2.67; C 0.39 1.06 2.29; N -0.04 2.30 1.64; C -0.45 3.32 2.39; C -0.33 3.27 3.89; N -0.94 4.44 1.82; C -1.10 5.62 2.67"}}, {"copies": 5, "per_nm²": 2.7, "each_further_copy_eV": {"rev-vdW-DF2": 3.55, "r²SCAN+rVV10": 4.03, "optB88-vdW": 3.23, "RPBE": 5.83, "range": "2.60 eV, 62% of their mean size (0.80 eV without RPBE)", "signs": "agree"}, "mean_of_all_copies_eV": {"rev-vdW-DF2": 3.03, "r²SCAN+rVV10": 3.55, "optB88-vdW": 2.78, "RPBE": 5.01}, "in_rev-vdW-DF2": {"copies_by_their_bonds": {"N to 1 Al (×2)": 5}, "bonds_to_the_slab_Å": {"N–Al": "1.94 to 2.01"}, "to_the_nearest_other_copy_Å": "3.48 to 3.60", "mean_bader_charge_e": -0.99, "work_function_eV": 2.24, "largest_move_of_a_slab_atom_Å": 0.66, "structure_Å": "C 4.53 14.26 2.74; N 3.97 13.18 1.92; C 3.46 12.11 2.53; C 3.46 12.00 4.03; N 2.89 11.11 1.83; C 2.36 9.97 2.56; C 13.23 -1.54 2.53; N 13.57 -0.31 1.81; C 14.09 0.71 2.51; C 14.18 0.63 4.01; N 14.53 1.81 1.89; C 15.10 2.88 2.71; C 4.90 4.86 2.35; N 4.52 3.66 1.62; C 4.32 2.53 2.30; C 4.72 2.43 3.75; N 3.77 1.45 1.71; C 3.61 0.23 2.50; C 0.02 6.40 2.48; N -0.67 7.46 1.73; C -1.53 8.22 2.40; C -1.67 8.04 3.89; N -2.31 9.12 1.78; C -3.37 9.76 2.57; C 9.80 4.82 2.52; N 9.05 5.82 1.75; C 8.25 6.63 2.43; C 8.27 6.61 3.94; N 7.39 7.47 1.81; C 6.40 8.16 2.65"}}, {"copies": 6, "per_nm²": 3.2, "each_further_copy_eV": {"rev-vdW-DF2": 3.53, "r²SCAN+rVV10": 4.06, "optB88-vdW": 3.23, "RPBE": 6.36, "range": "3.13 eV, 73% of their mean size (0.83 eV without RPBE)", "signs": "agree"}, "mean_of_all_copies_eV": {"rev-vdW-DF2": 3.11, "r²SCAN+rVV10": 3.64, "optB88-vdW": 2.86, "RPBE": 5.24}, "in_rev-vdW-DF2": {"copies_by_their_bonds": {"N to 1 Al (×2)": 6}, "bonds_to_the_slab_Å": {"N–Al": "1.95 to 2.02"}, "to_the_nearest_other_copy_Å": "3.27 to 3.31", "mean_bader_charge_e": -1.0, "work_function_eV": 2.04, "largest_move_of_a_slab_atom_Å": 0.62, "structure_Å": "C 9.52 10.09 2.57; N 8.56 10.82 1.75; C 7.58 11.46 2.41; C 7.48 11.26 3.90; N 6.70 12.25 1.77; C 5.67 12.93 2.56; C 0.71 1.32 2.40; N -0.03 2.36 1.70; C -0.65 3.28 2.44; C -0.53 3.24 3.95; N -1.40 4.26 1.87; C -2.15 5.12 2.78; C 9.15 6.69 2.45; N 9.09 5.42 1.73; C 8.80 4.32 2.42; C 8.63 4.41 3.92; N 8.63 3.15 1.78; C 8.63 1.93 2.56; C 5.31 3.53 2.57; N 4.36 4.29 1.76; C 3.38 4.92 2.41; C 3.28 4.72 3.90; N 2.51 5.72 1.77; C 1.48 6.41 2.56; C 4.90 7.86 2.41; N 4.16 8.90 1.71; C 3.54 9.83 2.44; C 3.66 9.78 3.95; N 2.80 10.80 1.88; C 2.06 11.67 2.78; C -1.01 13.18 2.48; N -1.07 11.93 1.75; C -1.36 10.81 2.42; C -1.53 10.88 3.93; N -1.53 9.65 1.77; C -1.54 8.42 2.55"}}, {"copies": 7, "per_nm²": 3.7, "mean_of_all_copies_eV": {"rev-vdW-DF2": 3.31, "r²SCAN+rVV10": 3.67, "optB88-vdW": 3.11, "RPBE": 5.63}, "in_rev-vdW-DF2": {"copies_by_their_bonds": {"N to 1 Al; N to 1 Cu": 7}, "bonds_to_the_slab_Å": {"N–Al": "1.92 to 1.93", "N–Cu": "2.01 to 2.07"}, "to_the_nearest_other_copy_Å": "3.04 to 3.13", "mean_bader_charge_e": -0.79, "work_function_eV": 2.09, "largest_move_of_a_slab_atom_Å": 1.09, "structure_Å": "C 1.91 -1.91 2.45; N 2.63 -0.89 1.69; C 3.20 0.09 2.37; C 3.20 0.12 3.89; N 3.82 1.09 1.72; C 4.55 2.07 2.52; C 8.00 4.18 2.66; N 7.91 2.96 1.87; C 7.66 1.81 2.52; C 7.75 1.79 4.04; N 7.37 0.72 1.83; C 6.74 -0.39 2.51; C 13.48 5.63 2.52; N 12.91 4.56 1.73; C 12.23 3.58 2.36; C 12.17 3.61 3.88; N 11.66 2.62 1.66; C 10.79 1.71 2.38; C -4.16 6.53 2.27; N -3.20 7.39 1.62; C -2.58 8.30 2.34; C -2.82 8.39 3.84; N -1.73 9.16 1.73; C -0.89 10.04 2.52; C 6.86 9.28 2.81; N 6.95 10.44 1.94; C 7.19 11.59 2.53; C 7.12 11.73 4.05; N 7.47 12.70 1.81; C 8.05 13.83 2.51; C 1.51 3.36 2.53; N 2.37 4.25 1.77; C 3.21 5.06 2.38; C 3.51 5.00 3.87; N 3.85 6.00 1.66; C 4.79 6.88 2.33; C 1.48 7.69 2.51; N 2.06 8.76 1.73; C 2.67 9.74 2.37; C 2.70 9.79 3.88; N 3.24 10.74 1.67; C 4.04 11.71 2.41"}}, {"copies": 8, "per_nm²": 4.3, "mean_of_all_copies_eV": {"rev-vdW-DF2": 3.53, "r²SCAN+rVV10": 3.85, "optB88-vdW": 3.34, "RPBE": 6.08}, "in_rev-vdW-DF2": {"copies_by_their_bonds": {"N to 1 Al; N to 1 Cu": 8}, "bonds_to_the_slab_Å": {"N–Al": "1.92 to 1.93", "N–Cu": "2.01 to 2.05"}, "to_the_nearest_other_copy_Å": "2.98 to 3.00", "mean_bader_charge_e": -0.79, "work_function_eV": 1.95, "largest_move_of_a_slab_atom_Å": 1.02, "structure_Å": "C -3.31 6.06 2.45; N -2.71 7.16 1.72; C -2.25 8.19 2.40; C -2.22 8.22 3.91; N -1.80 9.27 1.74; C -1.18 10.34 2.49; C 1.80 2.84 2.48; N 2.39 3.93 1.74; C 2.85 4.96 2.40; C 2.87 5.02 3.92; N 3.31 6.04 1.73; C 3.94 7.11 2.48; C 6.02 9.38 2.53; N 6.59 10.46 1.75; C 7.07 11.50 2.41; C 7.14 11.47 3.93; N 7.50 12.58 1.73; C 8.14 13.67 2.44; C 8.99 3.81 2.49; N 8.38 2.74 1.73; C 7.92 1.66 2.40; C 7.94 1.69 3.91; N 7.45 0.63 1.72; C 6.85 -0.46 2.44; C 1.88 -1.67 2.47; N 2.66 -0.71 1.71; C 3.37 0.19 2.37; C 3.38 0.21 3.89; N 4.08 1.09 1.68; C 4.88 2.08 2.36; C 6.10 4.86 2.47; N 6.86 5.83 1.71; C 7.58 6.72 2.36; C 7.60 6.76 3.88; N 8.29 7.62 1.65; C 9.10 8.61 2.32; C 1.02 8.13 2.48; N 1.79 9.10 1.72; C 2.50 10.00 2.37; C 2.52 10.04 3.89; N 3.20 10.90 1.66; C 4.00 11.90 2.33; C 14.17 5.36 2.35; N 13.37 4.37 1.68; C 12.67 3.46 2.38; C 12.69 3.50 3.90; N 11.96 2.56 1.73; C 11.19 1.60 2.50"}}, {"copies": 9, "per_nm²": 4.8, "mean_of_all_copies_eV": {"rev-vdW-DF2": 4.2, "r²SCAN+rVV10": 4.67, "optB88-vdW": 3.97, "RPBE": 6.79}, "in_rev-vdW-DF2": {"copies_by_their_bonds": {"N to 1 Al (×2)": 3, "N to 1 Al": 2, "N to 1 Al; N to 1 Cu": 2, "N to 1 Al; N to 1 Al and 1 Cu": 2}, "bonds_to_the_slab_Å": {"N–Al": "1.94 to 2.12", "N–Cu": "2.04 to 2.21"}, "to_the_nearest_other_copy_Å": "2.66 to 2.91", "mean_bader_charge_e": -0.9, "work_function_eV": 2.27, "largest_move_of_a_slab_atom_Å": 1.26, "structure_Å": "C -0.20 5.71 1.62; N -0.73 7.00 1.23; C -1.26 7.84 2.11; C -1.19 7.61 3.60; N -1.84 8.99 1.68; C -2.13 10.01 2.67; C 2.33 6.64 2.73; N 3.02 5.87 1.71; C 3.57 4.73 2.14; C 3.49 4.40 3.61; N 4.16 3.93 1.26; C 4.54 2.63 1.77; C -2.44 14.27 5.53; N -2.74 14.29 4.12; C -3.41 13.31 3.58; C -3.89 12.17 4.49; N -3.71 13.28 2.24; C -4.83 12.41 1.95; C 6.47 5.19 3.01; N 7.20 6.00 2.06; C 7.85 7.03 2.59; C 7.85 7.25 4.09; N 8.47 7.90 1.78; C 9.43 8.82 2.35; C 15.42 3.05 2.31; N 14.43 2.33 1.52; C 13.55 1.62 2.17; C 13.68 1.33 3.65; N 12.43 1.16 1.51; C 11.28 1.35 2.40; C 13.55 4.03 5.50; N 13.16 4.24 4.12; C 11.93 4.60 3.84; C 10.91 4.70 4.98; N 11.54 4.90 2.56; C 10.53 5.94 2.49; C 5.17 8.18 2.36; N 4.15 8.86 1.61; C 3.07 9.35 2.18; C 2.81 9.36 3.66; N 2.15 9.90 1.32; C 0.86 10.12 1.93; C 5.58 -0.10 2.32; N 6.64 0.66 1.68; C 7.18 1.62 2.41; C 6.91 1.73 3.90; N 7.99 2.51 1.80; C 8.92 3.25 2.62; C 2.94 12.52 3.18; N 3.83 11.89 2.23; C 5.04 11.55 2.68; C 5.33 11.29 4.15; N 6.04 11.43 1.81; C 7.21 10.74 2.31"}}], "denser_layers": "The search stopped once further copies bound over 3.5 eV more weakly than a lone one on PET-MAD. ", "whether_the_methods_agree_on_further_copies": {"margin_eV": 0.05, "on_each_member's_sign": {"agree": 4, "disagree": 0}, "on_each_pair's_order": {"agree": 4, "disagree": 0, "too_close_to_tell": 2}}, "doubts": ["Some of these results are doubtful; see the notes after them."], "notes_on_the_results": {"doubts": ["With 3, 7, 8, 9 in the cell, atoms of the slab move by up to 1.3 Å, which the listed structures don't show. So those energies include a lifting of atoms or a rebuilding of the face, which wasn't searched for itself. They can lie several eV a cell above the lowest, so no further copy's energy is listed between such a row and the next."]}, "run_times": ["a search for a fragment's layers with the learned potential PET-MAD (246 atoms): 7,326 s on 16 vCPUs (AMD EPYC).", "anneals by molecular dynamics, and relaxations with a learned potential, and not DFT, 9 runs (111 to 231 atoms): 98 to 163 s each on one shared H100.", "relaxations with a learned potential, and not DFT, 9 runs (111 to 231 atoms): 2 to 11 s each on one shared H100.", "rev-vdW-DF2 relaxation of a slab in our DFT code, 38 runs (96 to 231 atoms): 140 to 1,643 s each on 16 vCPUs (AMD EPYC, Intel Xeon).", "rev-vdW-DF2 single point on a slab in our DFT code, with a search for lower electronic states, 11 runs (96 to 231 atoms): 40 to 925 s each on 16 vCPUs (AMD EPYC, Intel Xeon).", "r²SCAN+rVV10 single point on a slab in our DFT code, with a search for lower electronic states, 10 runs (96 to 231 atoms): 136 to 436 s each on 16 vCPUs (AMD EPYC, Intel Xeon).", "optB88-vdW single point on a slab in our DFT code, with a search for lower electronic states, 10 runs (96 to 231 atoms): 31 to 104 s each on 16 vCPUs (AMD EPYC, Intel Xeon).", "RPBE single point on a slab in our DFT code, with a search for lower electronic states, 10 runs (96 to 231 atoms): 26 to 127 s each on 16 vCPUs (AMD EPYC, Intel Xeon)."]}